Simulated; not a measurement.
{"formula": "Ni2GeSe3", "space_group": "Cc", "property": "relaxed structure and formation energy", "method": {"name": "r²SCAN", "program": "dft", "known_error": "On compounds other than oxides and halides in our tests, it missed measured formation enthalpies by 0.06 eV per atom and volumes by 1.6% on average. Its competing phases and elements may have used any of our builds. Put on one zero, their energies agreed within 0.13 meV per atom in nine of ten, but about one magnetic run in fifty ended in another state."}, "notes": ["A learned potential took the relaxation's first steps, and DFT finished it. No distortion of lower symmetry was looked for, except any that an order of spins or orbitals brings, so the crystal may be unstable against one.", "The hull is built from a list of measured and predicted phases of these elements, in the same method. Most of those were relaxed by a learned potential and then loosely by DFT, which in a few left the potential's cell as it was.", "In our tests the cohesive energies of 22 transition metals missed by 0.4 eV per atom on average, and a compound carries its elements' errors in proportion.", "The states at the Fermi level are averaged over about 0.1 eV.", "A label such as Ni1 counts that element's sites, in the structure's order.", "The formation energy is relative to ferromagnetic fcc Ni, diamond Ge and trigonal Se.", "Our list of phases has no other structure of this formula, so none was compared."], "caution": "Some of these results are doubtful; see the notes after them.", "values": {"formation_energy_eV_per_atom": -0.208, "energy_above_hull_meV_per_atom": 137, "cohesive_energy_eV_per_atom": 3.67, "band_gap_eV": 0.0, "states_at_fermi_level_per_eV_per_atom": 0.67, "unenhanced_sommerfeld_coefficient_mJ_per_K2_per_mol_of_atoms": 1.59, "density_g_per_cm3": 5.82, "volume_Å3_per_atom": 20.28, "magnetic_order": "none", "dimensions_of_bonding": 3, "is_polar": true, "nearest_neighbours_Å": {"Ni–Se": 2.29, "Ge–Se": 2.47}, "neighbours": {"Ni1": "4 Se (1 at 2.29, 2 at 2.30 and 1 at 2.32 Å) [NiSe₄ tetrahedron, angles 104 to 115°]", "Ni2": "4 Se at 2.30 Å [NiSe₄ tetrahedron, angles 105 to 113°]", "Ge": "4 Se at 2.47 to 2.53 Å [GeSe₄ tetrahedron, angles 103 to 116°]", "Se1": "2 Ni at 2.30 and 2.32 Å and 2 Ge at 2.52 and 2.53 Å", "Se2": "3 Ni at 2.30 Å and 1 Ge at 2.48 Å", "Se3": "3 Ni (1 at 2.29 and 2 at 2.30 Å) and 1 Ge at 2.47 Å"}, "shortest_distances_of_other_pairs_Å": {"Ni–Ge": 3.68, "Ni–Ni": 3.8, "Ge–Ge": 3.92}, "lowest_mixture_of_other_formulas": [{"formula": "Ni3Se4", "space_group": "Fd-3m", "share_of_atoms": 0.5, "formation_energy_eV_per_atom": -0.368, "structure_is_from": "the Materials Project"}, {"formula": "NiGeSe", "space_group": "P2_1/c", "share_of_atoms": 0.357, "formation_energy_eV_per_atom": -0.325, "structure_is_from": "OQMD"}, {"formula": "GeSe2", "space_group": "P2_1/c", "share_of_atoms": 0.143, "formation_energy_eV_per_atom": -0.317, "structure_is_from": "the Materials Project"}], "energy_above_that_mixture_meV_per_atom": 137}, "structure": {"cell": {"a": 6.724, "b": 11.619, "c": 6.624, "beta": 109.8}, "sites": [["Ni", "4a", 0, 0.0844, 0], ["Ni", "4a", 0.0066, 0.2497, 0.5069], ["Ge", "4a", 0.0182, 0.4097, 0.0241], ["Se", "4a", 0.3659, 0.0924, 0.1202], ["Se", "4a", 0.3695, 0.2638, 0.6385], ["Se", "4a", 0.4081, 0.418, 0.1335]], "relaxed_in": "r²SCAN", "before_relaxation": {"source": "a calculated one from the Alexandria database", "space_group": "Cc", "cell": {"a": 6.804, "b": 11.753, "c": 6.705, "beta": 109.69}, "sites": [["Ni", "4a", 0, 0.084, 0], ["Ni", "4a", 0.0068, 0.2497, 0.5052], ["Ge", "4a", 0.018, 0.4095, 0.0227], ["Se", "4a", 0.3644, 0.0935, 0.1175], ["Se", "4a", 0.3682, 0.2652, 0.6382], ["Se", "4a", 0.4112, 0.4176, 0.1343]]}}, "notes_on_the_results": {"notes": ["Through its 4 Se, each Ni shares corners with 7 Ni (Ni–Se–Ni 112 to 115°) and 5 Ge. Through its 4 Se, Ge shares corners with 10 Ni and 2 Ge (Ge–Se–Ge 102°).", "Weak moments appear on a coarse mesh of k-points, but not on the finest. That is from parallel spins. Another start keeps up to 0.23 μB on an atom in its final run, but isn't counted as lower."]}, "run_times": {"relaxation_and_ground_state": ["The learned potential PET-OMat, first guess at the structure, which DFT may not use (12 atoms): 9 s on 4 vCPUs (Intel Xeon).", "r²SCAN single point, 2 runs (12 atoms): 58 s (192 k-points, light settings) and 80 s (36 k-points, spin-polarised) on 4 vCPUs (Intel Xeon).", "r²SCAN single point, 13 runs: from 28 s (24 atoms, 96 k-points, spin-polarised, light settings) to 3.4 min (24 atoms, 224 k-points, spin-polarised) on 16 vCPUs, summing to 16 min.", "r²SCAN relaxation (12 atoms, 180 k-points, spin-polarised, 5 steps): 37 s on 16 vCPUs (AMD EPYC).", "r²SCAN single point with band energies (12 atoms, 192 k-points, bands at 282 k-points): 54 s on 16 vCPUs (Intel Xeon).", "Together these used 4.9 vCPU-hours."]}}